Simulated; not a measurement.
{"formula": "TlCl", "space_group": "Cmcm", "property": "orbital make-up of the electronic states", "method": {"name": "r²SCAN+rVV10, with Löwdin's projections of the states", "program": "our DFT code", "known_error": "In our tests on 61 crystals, our DFT code and VASP agreed within 0.05 eV on a centre and 1 point on a share nine times in ten, but another choice of orbitals often changes a share by 10 to 60% of itself, and typically moves a centre by 0.1 eV, or by 0.3 for an early metal's d and 0.7 for a metal's p."}, "notes": ["Our DFT code projects the states on free atoms' orbitals, made orthogonal by Löwdin's method, and our own script averages over energy, so counts and shares are approximate.", "A shell's centre is the mean energy of the middle 80% of its filled states, over all its element's atoms, and its marks are the means around their 10% and 90% points. Its count includes its share of the bonds, so a formally empty shell has one too.", "Energies are from the valence-band top, and states are counted down to −17 eV. A shell may have gaps between its marks, so its centre is a mean and needn't be a level. Weight in a distant band can pull a mark far out, and the centre too.", "The shares of the highest filled and the lowest empty state are means over any states that are degenerate with them. Those within 0.3 eV can differ, since a flatter band nearby can outweigh that state.", "The rest of the states lies in shells that aren't named, such as most elements' outer s, or in no orbital, as between the atoms.", "These states are calculated without spin–orbit coupling, which would split Tl 6p.", "The remaining notes are on the crystal's structure and ground state.", "A real form can lie above another if it is made at high pressure or temperature. DFT can also misrank two forms, as r²SCAN puts rutile above anatase, and hcp Co above bcc.", "Without spin–orbit coupling, the gap in r²SCAN+rVV10 of a halide of Tl or Pb is typically about 10% too narrow.", "With spin–orbit coupling a gap in r²SCAN+rVV10 is usually too narrow, so it needn't be nearer the real one than the gap without."], "values": {"filled_shells": {"Tl 6s": {"electrons_per_atom": 1.8, "centre_eV": -3.5, "lower_mark_eV": -5.3, "upper_mark_eV": -0.7}, "Tl 6p": {"electrons_per_atom": 0.8, "centre_eV": null, "lower_mark_eV": null, "upper_mark_eV": -1.5}, "Cl 3p": {"electrons_per_atom": 5.4, "centre_eV": -2.08, "lower_mark_eV": -4.0, "upper_mark_eV": -0.8}}, "shares_within_0.3_eV_of_the_valence_band_top_percent": {"Cl 3p": 58, "Tl 6s": 37, "Tl 6p": 4, "the rest": 1}, "shares_within_0.3_eV_of_the_conduction_band_bottom_percent": {"Tl 6p": 81, "Cl 3p": 3, "Tl 6s": 1, "the rest": 15}, "shares_of_the_highest_filled_state_percent": {"Cl 3p": 57, "Tl 6s": 39, "Tl 6p": 3}, "shares_of_the_lowest_empty_state_percent": {"Tl 6p": 84, "Cl 3p": 1, "the rest": 15}}, "structure": {"cell": {"a": 4.131, "b": 11.875, "c": 4.788}, "sites": [["Tl", "4c", 0, 0.1107, 0.25], ["Cl", "4c", 0, 0.3606, 0.25]], "relaxed_in": "r²SCAN+rVV10", "starting_structure": "a calculated one from the Materials Project"}, "ground_state": {"method": "r²SCAN+rVV10", "program": "our DFT code", "energy_above_hull_meV_per_atom": 14, "magnetic_order": "none"}, "notes_on_the_results": {"notes": ["Part of Tl 6p lies far down, among the s bands, which pull its lower mark down to −14.4 eV, and can pull its centre too, which comes out at −4.72 eV, so neither is given as a value.", "The remaining notes are on the crystal's structure and ground state.", "The crystal lies 14 meV per atom above another structure of this formula, a measured one (COD 9008794) in space group Pm-3m."]}, "run_times": {"this_property": ["Our DFT code, r²SCAN+rVV10 single point with density of states (4 atoms, 294 k-points, 2,352-point k-mesh for the density of states): 11 s on 16 vCPUs (AMD EPYC)."]}}